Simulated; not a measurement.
{"formula": "BaMgF4", "space_group": "Cmc2_1", "property": "the electronic and static permittivities, Born charges and optical vibrations at Γ", "method": {"name": "the dielectric response, starting from the crystal as relaxed in PBE+D3", "program": "our DFT code", "run_in": "PBE+D3", "as_run": ["Our DFT code calculated the response to a field and the vibrations at Γ by perturbation theory in PBE+D3, for the relaxed crystal."], "by_quantity": ["birefringence: PBE+D3, of the electrons alone, at long wavelengths; in size", "refractive index: PBE+D3, of the electrons alone, at long wavelengths"], "in_general": "Perturbation theory gives the electronic permittivity and, except in most magnets, the Born charges. Where it can't take the ground state's functional, another stands in. Harmonic vibrations give the ions' part. Against measurements, r²SCAN's electronic permittivity was typically 5% off (HSE06's 2%), at worst 31% high or 66% low, and the top frequency 3%. Across 120 crystals, r²SCAN's static permittivity was typically 4% off below 20, and 21% above. Our DFT code gives the electrons' response and force constants. A repeat uses VASP. Our own scripts take slopes where runs give only forces or Berry phases, impose symmetry and sum rules, find the modes, and apply Gonze and Lee's formulas."}, "notes": ["Our DFT code calculated the response to a field and the vibrations at Γ by perturbation theory in PBE+D3, for the relaxed crystal."], "values": {"electronic_permittivity": 2.3, "static_permittivity": 11.8, "refractive_index": 1.516, "birefringence": 0.033, "lowest_optical_vibration_at_Γ_in_cm⁻¹": 50, "highest_vibration_at_Γ_without_the_longitudinal_shift_in_cm⁻¹": 489, "highest_vibration_at_Γ_with_the_longitudinal_shift_in_cm⁻¹": 541}, "structure": {"cell": {"a": 4.129, "b": 14.689, "c": 5.866}, "sites": [["Ba", "4a", 0, 0.15, 0], ["Mg", "4a", 0, 0.4155, 0.041], ["F", "4a", 0, 0.0789, 0.5533], ["F", "4a", 0, 0.3032, 0.2331], ["F", "4a", 0, 0.3365, 0.7719], ["F", "4a", 0, 0.4727, 0.3576]], "relaxed_in": "PBE+D3", "starting_structure": "a measured one from the Crystallography Open Database"}, "notes_on_the_results": {"notes": ["Electronic permittivity ε∞, with the ions held: 2.34 along a, 2.24 along b and 2.31 along c, with a mean of 2.30. Well below the gap and above the vibrations, the mean gives a refractive index of 1.516, and the birefringence is 0.033.", "Born charges in e, as means over directions: Ba +2.63 (principal values +2.31, +2.73 and +2.87), Mg +2.02, F1 −1.13 (principal values −1.31, −1.18 and −0.90), F2 −1.21 (principal values −1.43, −1.21 and −1.00), F3 −1.20 (principal values −1.31, −1.30 and −0.98), F4 −1.12. For a shift and a field along c they are +2.64, +2.09, −1.14, −1.19, −1.30 and −1.09.", "Static permittivity, with the ions free and the cell held: 8.52 along a, 18.2 along b and 8.80 along c, with a mean of 11.8. Of the 9.53 that the ions add to the mean, 4.01 comes from the vibration at 50 cm⁻¹ (kinetic energy 56% Ba and 40% F), 0.86 from that at 151 cm⁻¹ (64% F and 26% Ba) and 0.80 from that at 260 cm⁻¹ (61% F and 38% Mg). The polar vibrations' mean frequency, weighted by what each adds and taken over inverse squares, is 71 cm⁻¹.", "Optical vibrations at Γ, without the longitudinal shift, run from 50 to 489 cm⁻¹, and number 33. The lowest one's kinetic energy is 56% Ba and 40% F, and the highest one's 68% F and 31% Mg. With the field that a long polar wave brings, the highest frequency in any direction is 541 cm⁻¹, and that vibration's kinetic energy is 50% Mg and 50% F."]}, "run_times": {"this_calculation": ["Our DFT code, PBE+D3 DFPT Γ-point phonons, permittivity and Born charges with their ground state (12 atoms, 48 k-points): 48 s on 16 vCPUs (AMD EPYC)."]}}